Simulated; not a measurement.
{"formula": "Sr2CaSnSe4", "space_group": "P2/m", "property": "electric field gradients and quadrupole couplings", "method": {"name": "r²SCAN+rVV10", "program": "dft", "known_error": "In our tests on 74 crystals, 83 quadrupole couplings of various elements lay typically 10% from the measured ones, and within 25% four times in five, though small ones can be far off."}, "notes": ["The gradients are for atoms at rest. Vzz is the tensor's principal value of largest size. A coupling is the size of eQVzz/h, for the isotope's tabulated quadrupole moment Q (Stone, IAEA, INDC(NDS)-0833, 2021). A site's number counts its element's sites in the structure's order.", "Spin–orbit coupling is left out, which can move the gradients at and beside Sn. In our tests it moved some heavy elements' by next to nothing, and Bi's in Bi₂Se₃ by over half.", "The remaining notes are on the crystal's structure and ground state.", "The gap in r²SCAN+rVV10 is typically 20 to 30% too narrow, by our tests."], "structure": {"cell": {"a": 7.47, "b": 4.32, "c": 7.512, "beta": 109.41}, "sites": [["Sr", "1a", 0, 0, 0], ["Sr", "1f", 0, 0.5, 0.5], ["Ca", "1e", 0.5, 0.5, 0], ["Sn", "1g", 0.5, 0, 0.5], ["Se", "2m", 0.2611, 0, 0.7567], ["Se", "2n", 0.2586, 0.5, 0.2489]], "relaxed_in": "r²SCAN+rVV10", "starting_structure": "a calculated one from the Alexandria database"}, "values": {"sites": {"Sr1": {"Vzz_1e21_V_per_m2": -0.59, "asymmetry": 0.27, "isotope": "87Sr", "quadrupole_coupling_size_MHz": 4.32, "highest_NQR_line_MHz": 0.716}, "Sr2": {"Vzz_1e21_V_per_m2": -0.49, "asymmetry": 0.19, "isotope": "87Sr", "quadrupole_coupling_size_MHz": 3.62, "highest_NQR_line_MHz": 0.601}, "Ca": {"Vzz_1e21_V_per_m2": 0.21, "asymmetry": 0.17, "Vzz_axis": "at 63° to its shortest bond (to Se)", "isotope": "43Ca", "quadrupole_coupling_size_MHz": 0.203, "highest_NQR_line_MHz": 0.043}, "Sn": {"Vzz_1e21_V_per_m2": 0.32, "asymmetry": 0.44}, "Se1": {"Vzz_1e21_V_per_m2": 6.2, "asymmetry": 0.02}, "Se2": {"Vzz_1e21_V_per_m2": -6.21, "asymmetry": 0.14}}}, "ground_state": {"method": "r²SCAN+rVV10", "program": "dft", "energy_above_hull_meV_per_atom": 43, "magnetic_order": "none"}, "run_times": {"this_property": ["r²SCAN+rVV10 single point with electric field gradients (8 atoms, 168 k-points): 22 s on 4 vCPUs (AMD EPYC)."]}}